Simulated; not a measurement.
{"formula": "RbHgPdBr5", "space_group": "C2/c", "property": "electric field gradients and quadrupole couplings", "method": {"name": "r²SCAN+rVV10", "program": "dft", "known_error": "These runs use's own PAW data, which differ from the ground state's."}, "notes": ["The gradients are for atoms at rest. Vzz is the tensor's principal value of largest size. A coupling is the size of eQVzz/h, for the isotope's tabulated quadrupole moment Q (Stone, IAEA, INDC(NDS)-0833, 2021). A site's number counts its element's sites in the structure's order.", "Spin–orbit coupling is left out, which can move the gradients at and beside Hg. In our tests it moved some heavy elements' by next to nothing, and Bi's in Bi₂Se₃ by over half.", "We haven't compared a gradient at Hg with measurement, so the known error doesn't cover it."], "caution": "Some of these results are doubtful; see the notes after them.", "structure": {"cell": {"a": 9.902, "b": 12.095, "c": 8.958, "beta": 104.17}, "sites": [["Rb", "4e", 0, 0.3677, 0.25], ["Hg", "4e", 0, 0.6889, 0.25], ["Pd", "4a", 0, 0, 0], ["Br", "4e", 0, 0.0831, 0.25], ["Br", "8f", 0.1376, 0.1633, 0.6083], ["Br", "8f", 0.1768, 0.4074, 0.9669]], "relaxed_in": "r²SCAN+rVV10", "starting_structure": "a calculated one from the Alexandria database"}, "values": {"sites": {"Rb": {"Vzz_1e21_V_per_m2": -1.7, "asymmetry": 0.1, "isotope": "87Rb", "quadrupole_coupling_size_MHz": 5.47, "highest_NQR_line_MHz": 2.74}, "Hg": {"Vzz_1e21_V_per_m2": -23.1, "asymmetry": 0.74, "Vzz_axis": "at 27° to its shortest bond (to Br)", "isotope": "201Hg", "quadrupole_coupling_size_MHz": 216, "highest_NQR_line_MHz": 117}, "Pd": {"Vzz_1e21_V_per_m2": null}, "Br1": {"Vzz_1e21_V_per_m2": 41.4, "asymmetry": 0.89, "isotope": "79Br", "quadrupole_coupling_size_MHz": 309, "highest_NQR_line_MHz": 174}, "Br2": {"Vzz_1e21_V_per_m2": 34.1, "asymmetry": 0.81, "isotope": "79Br", "quadrupole_coupling_size_MHz": 255, "highest_NQR_line_MHz": 140}, "Br3": {"Vzz_1e21_V_per_m2": 40.0, "asymmetry": 0.08, "isotope": "79Br", "quadrupole_coupling_size_MHz": 298, "highest_NQR_line_MHz": 149}}}, "ground_state": {"method": "r²SCAN+rVV10", "program": "dft", "energy_above_hull_meV_per_atom": 73, "magnetic_order": "none"}, "notes_on_the_results": {"notes": ["In 10²¹ V/m², Vzz comes out as −23.7 (asymmetry 0.05) at Pd. That isn't given as a value, since it's what is left of large parts that cancel, on which our codes have disagreed.", "Where the asymmetry is near 1, Vzz's sign and axis say little.", "The remaining notes are on the crystal's structure and ground state.", "In our tests on compounds of Rh, Ir, Pd, Pt or Au with oxygen or a halogen, so narrow a gap in r²SCAN+rVV10 was typically 45 to 65% narrower than HSE06's, which may itself be too wide."]}, "run_times": {"this_property": ["r²SCAN+rVV10 single point with electric field gradients (16 atoms, 84 k-points): 65 s on 4 vCPUs (Intel Xeon)."]}}